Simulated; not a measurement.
{"formula": "Li2(OH)At", "space_group": "Pnma", "property": "spin–orbit splittings at the band edges", "method": {"name": "r²SCAN with spin–orbit coupling", "program": "dft", "known_error": "In our tests on 11 semiconductors with no atom heavier than tellurium, r²SCAN's split-off energies were typically 5% under the measured ones (in Carrier and Wei, arXiv:cond-mat/0403409), while its gaps are usually too narrow, and its spin splittings have had only one test against measurement (Sakano et al., arXiv:1205.3005)."}, "notes": ["The bands, and so the gap, were made self-consistent with spin–orbit coupling, with no atom moved.", "The crystal has an inversion, which with time reversal keeps every level twofold, so no band's spins are split.", "The remaining notes are on the crystal's structure and ground state.", "Nearly all the compounds of At from which the hull is built are copies of like elements' compounds, so a missing competing phase is likelier than usual.", "Spin–orbit coupling, left out unless a result names it, is strong in At. In our r²SCAN tests it raised four astatides' formation energies by 0.2 eV per At atom, lowered KAtF₄'s by as much, and narrowed the astatides' gaps by up to 0.9 eV.", "The gap in r²SCAN is typically 20 to 30% too narrow, by our tests.", "With spin–orbit coupling a gap in r²SCAN is usually too narrow, so it needn't be nearer the real one than the gap without."], "values": {"r²SCAN_gap_without_the_coupling_eV": 3.95, "r²SCAN_gap_with_the_coupling_eV": 3.18, "valence_top_at": "Γ", "conduction_bottom_at": "Γ", "valence_spin_splitting_meV": 0, "valence_spin_splitting_coefficient_α_eV_Å": 0, "conduction_spin_splitting_meV": 0, "conduction_spin_splitting_coefficient_α_eV_Å": 0}, "structure": {"cell": {"a": 10.522, "b": 5.583, "c": 6.885}, "sites": [["Li", "8d", 0.1077, 0.0008, 0.0586], ["O", "4c", 0.4809, 0.25, 0.4223], ["H", "4c", 0.4511, 0.25, 0.2892], ["At", "4c", 0.3315, 0.25, 0.92]], "relaxed_in": "r²SCAN", "starting_structure": "a guess, made by putting other elements into another crystal's structure, with its cell estimated from like compounds, by learned potentials and a fit to DFT's volumes"}, "ground_state": {"method": "r²SCAN", "program": "dft", "energy_above_hull_meV_per_atom": 0, "magnetic_order": "none"}, "notes_on_the_results": {"notes": ["Without the coupling, neither edge is a threefold level that lies clear of the other bands, so no split-off energy is given."]}, "run_times": {"this_property": ["r²SCAN+SOC single point with band energies (20 atoms, 24 k-points, with a search for the band edges over many further k-points): 3.1 min on 16 vCPUs (AMD EPYC)."]}}